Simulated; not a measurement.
{"material": "amorphous SiO₂/largely crystalline HfO₂ with an oxide layer of 50% Dy and 50% Mg", "family": "dipole layers between amorphous silica and largely crystalline hafnia", "design": {"dopant": "Mg", "codopant": "Dy", "share": 50}, "added_cations_1e14_per_cm2": {"Dy": 3.63, "Mg": 3.63}, "method": "Learned potentials made this structure. NEP89 quenched the two films, and PET-MAD relaxed them, and then, with every mass set to 25 u, melted the middle of the stack at 5000 K, held it at 3200 K for 4.5 ps, cooled it to 1400 K in 9 ps and then to 100 K, and relaxed it. r²SCAN in our DFT code at 500 eV (PAW, Γ point, dipole correction) then relaxed it for up to 12 steps, towards 0.12 eV/Å. Atoms tagged 0 stayed where the potentials put them, and those tagged 2 moved as one body. The undoped stacks' and crystalline oxides' values were calculated beforehand in our DFT code, with the same PAW files. A threshold shift is the vacuum step of a blank, which is the same stack with a layer of HfO₂, less this stack's. The learned potential is poor for open 4f shells, so it melted Y in place of Dy, and only the DFT relaxation tells the two apart. There Dy is trivalent, with its 4f electrons held in the core, so their levels are left out of the gap.", "check_against_measurements": "This method missed its check: for six elements, differences between mean shifts were 0.32 V off, where 0.25 was allowed and predicting no change gives 0.44. That supports a large change's direction, and not its size. The other quantities are unchecked. Measured with Dy alone, in other stacks: about −0.25 V from a 1 nm cap, of which an unknown share reached the interface (Van Elshocht et al., Journal of Vacuum Science and Technology B 27, 209, 2009).", "limits": "There is no silicon channel, gate metal or fixed charge, and the layer was put at the interface by hand. The potentials have no explicit long-range electrostatics. PET-MAD's energies favour large dipoles more than r²SCAN's do, so it probably exaggerates differences between layers. The slab's free faces can set its gap. The melt's height is fixed by an assumed volume for each oxide, which the added thickness mostly repeats.", "note": "This is one small glass. Its step scatters from glass to glass by 0.6 to 1.2 V, depending on the layer, so only the mean of many is a prediction. A state's shares are as our DFT code divides it among the atoms, and another division would give other shares.", "caution": "Some of these results are doubtful; see the notes after them.", "zero_of_the_shifts": "The blank only adds HfO₂ to HfO₂, which should shift nothing, yet its vacuum step lies 0.26 ± 0.05 V from that of the stack with no layer, for an unknown cause. So the zero of these shifts is unsure by about that much, and those from the blank were mostly more negative than the measured ones.", "threshold_shift_of_all_cells_V": {"mean": -0.388, "standard_error": 0.078, "cells": 128, "mean_from_the_stack_with_no_layer": -0.124}, "r2SCAN": {"vacuum_step_hafnia_less_silica_eV": 0.012, "slab_gap_eV": 4.107, "highest_filled_state_shares": {"Si": 0.0, "O": 0.94, "Hf": 0.05, "Mg": 0.0, "Dy": 0.01}, "lowest_empty_state_shares": {"Si": 0.29, "O": 0.68, "Hf": 0.01, "Mg": 0.01, "Dy": 0.02}, "threshold_shift_V": -1.925, "largest_force_left_eV_per_angstrom": 1.97, "dopants": {"Dy": {"effective_coordination_number": 5.55, "oxygen_bond_angstrom": 2.263, "share_of_its_oxygens_on_Si": 0.53, "share_of_its_oxygens_on_Hf": 0.53}, "Mg": {"effective_coordination_number": 4.18, "oxygen_bond_angstrom": 2.024, "share_of_its_oxygens_on_Si": 0.53, "share_of_its_oxygens_on_Hf": 0.47}}, "Si_O_Si_bridges": 42, "oxygens_on_one_Si": 12, "O_O_bonds": 0}, "structure_from_the_learned_potentials": {"cell_angstrom": [10.5, 10.5, 29.0], "elements": "Si Si O O O O Si Si O Si Si Si O O Si O O O O O Si Si Si O Si Si O O Si Si O Si O O O O O Si Si O O O O O O O O O O O Si O Si O O O Si O O O Si O O O O O O O O Si Si O O O O O O O O Hf Hf O Hf Hf O O Hf O O Hf Hf O O O Hf O O O O O O O Hf O O Hf Hf Hf Hf O O Hf Hf O O O Hf Hf O O O O O O Hf O O Hf Hf O O O O Hf O O Hf O O O Hf O Hf O Mg Mg O Dy Dy O O O O O Dy O Mg Dy O O O Mg", "tags": "010100010111011111010101011000001110111100011011101101011010000110011010122222112222222112211212121211111112222112212221112122121212211111221111111111111111111111", "positions_angstrom": [[0.085, 1.847, 6.463], [1.199, 8.376, 9.541], [5.733, 1.923, 9.125], [4.117, 2.967, 12.995], [9.48, 2.924, 5.831], [9.494, 8.159, 6.402], [8.336, 3.964, 6.458], [9.097, 0.282, 13.312], [6.788, 7.422, 6.173], [4.467, 2.317, 11.547], [6.782, 1.35, 10.15], [2.241, 0.287, 11.501], [6.843, 3.628, 5.884], [3.795, 2.427, 15.748], [4.651, 7.622, 11.409], [6.146, 2.039, 11.556], [4.572, 7.283, 14.435], [6.633, 10.259, 10.34], [8.656, 5.58, 6.354], [8.47, 0.993, 14.577], [0.212, 9.227, 6.754], [10.44, 2.591, 11.668], [4.4, 2.756, 8.73], [1.239, 1.599, 11.549], [8.275, 7.118, 6.834], [8.878, 7.096, 9.964], [1.841, 9.552, 10.486], [4.267, 8.167, 5.391], [3.259, 9.254, 6.141], [3.869, 7.798, 8.51], [1.657, 8.867, 6.03], [5.261, 3.991, 6.145], [5.576, 6.887, 16.792], [8.817, 5.692, 10.807], [7.841, 9.982, 12.647], [4.216, 2.88, 5.52], [3.715, 6.512, 11.904], [1.345, 9.773, 14.099], [5.504, 7.957, 15.555], [3.968, 3.236, 10.251], [1.594, 2.156, 5.913], [10.28, 0.24, 6.266], [2.362, 7.375, 8.938], [4.759, 7.958, 9.858], [10.35, 9.787, 13.349], [8.092, 7.309, 8.455], [8.27, 1.667, 9.64], [3.733, 0.892, 11.215], [7.824, 4.216, 12.832], [3.715, 9.208, 7.712], [9.044, 5.102, 12.353], [8.024, 8.105, 10.866], [5.203, 6.975, 6.07], [9.508, 6.167, 13.501], [8.313, 3.641, 8.039], [1.405, 0.467, 15.125], [7.089, 9.22, 11.48], [0.012, 2.103, 8.064], [10.47, 7.468, 10.081], [4.516, 6.73, 7.51], [3.172, 1.799, 6.19], [5.078, 5.465, 5.445], [3.427, 1.845, 7.801], [10.381, 3.977, 12.551], [10.108, 3.26, 10.228], [3.462, 0.288, 5.634], [4.916, 3.97, 7.757], [2.412, 10.038, 12.896], [5.768, 8.471, 12.133], [9.313, 2.744, 8.932], [4.778, 2.919, 14.602], [0.502, 9.185, 8.372], [0.257, 9.623, 19.945], [4.29, 4.324, 21.796], [1.814, 2.569, 23.554], [4.623, 6.074, 23.608], [9.873, 2.567, 23.608], [1.814, 6.072, 23.554], [1.69, 4.435, 14.704], [9.459, 2.776, 18.34], [3.18, 9.571, 22.081], [7.063, 9.573, 23.552], [5.768, 7.82, 23.182], [0.516, 4.316, 23.183], [4.29, 0.822, 21.797], [1.762, 7.822, 21.595], [0.515, 7.818, 23.182], [0.455, 2.536, 19.755], [7.863, 4.256, 17.916], [0.519, 0.817, 23.184], [8.431, 9.57, 22.081], [10.349, 4.634, 18.675], [8.357, 5.787, 15.956], [9.543, 0.818, 21.796], [4.191, 2.643, 18.196], [7.013, 7.818, 21.595], [4.89, 9.412, 15.999], [1.814, 9.569, 23.554], [2.88, 7.537, 17.737], [7.064, 6.073, 23.555], [9.276, 1.593, 12.271], [5.622, 9.445, 19.236], [6.609, 4.398, 19.495], [5.65, 2.572, 19.681], [5.584, 6.207, 19.576], [1.701, 8.016, 19.514], [1.656, 4.227, 19.496], [3.179, 6.073, 22.081], [5.765, 0.82, 23.183], [4.622, 9.57, 23.608], [7.06, 2.569, 23.553], [1.134, 7.96, 16.545], [10.279, 4.819, 15.044], [9.873, 6.068, 23.606], [1.763, 4.32, 21.598], [5.237, 4.356, 17.821], [8.43, 2.567, 22.082], [8.43, 6.068, 22.08], [4.62, 2.574, 23.609], [10.054, 3.245, 16.248], [3.02, 2.653, 19.969], [2.62, 6.064, 19.891], [9.54, 4.316, 21.797], [8.172, 2.451, 19.873], [3.18, 2.573, 22.081], [7.012, 0.82, 21.596], [1.44, 9.478, 17.833], [5.765, 4.322, 23.184], [9.516, 9.537, 18.255], [7.01, 4.322, 21.598], [0.32, 6.13, 16.383], [1.763, 0.823, 21.596], [9.541, 7.819, 21.794], [9.1, 6.061, 17.908], [8.12, 9.6, 19.951], [8.051, 7.881, 17.983], [6.73, 0.753, 19.378], [5.42, 1.044, 17.677], [4.291, 7.822, 21.794], [9.873, 9.568, 23.607], [1.404, 0.738, 19.45], [0.044, 7.437, 18.549], [6.794, 7.831, 19.525], [2.931, 9.632, 19.956], [7.475, 2.424, 13.292], [8.659, 7.555, 15.107], [10.402, 0.983, 17.954], [1.641, 2.296, 16.173], [3.431, 5.622, 13.973], [2.543, 3.927, 17.746], [6.07, 1.97, 14.545], [7.952, 0.475, 17.757], [6.988, 8.51, 15.084], [8.155, 6.032, 19.886], [3.86, 9.781, 17.844], [9.804, 8.783, 16.268], [4.177, 6.086, 18.159], [6.74, 0.241, 15.902], [5.143, 4.489, 14.816], [2.708, 1.184, 17.883], [1.671, 8.283, 14.65], [6.442, 5.119, 16.334]]}, "structure_after_r2SCAN": {"cell_angstrom": [10.5, 10.5, 29.0], "elements": "Si Si O O O O Si Si O Si Si Si O O Si O O O O O Si Si Si O Si Si O O Si Si O Si O O O O O Si Si O O O O O O O O O O O Si O Si O O O Si O O O Si O O O O O O O O Si Si O O O O O O O O Hf Hf O Hf Hf O O Hf O O Hf Hf O O O Hf O O O O O O O Hf O O Hf Hf Hf Hf O O Hf Hf O O O Hf Hf O O O O O O Hf O O Hf Hf O O O O Hf O O Hf O O O Hf O Hf O Mg Mg O Dy Dy O O O O O Dy O Mg Dy O O O Mg", "tags": "010100010111011111010101011000001110111100011011101101011010000110011010122222112222222112211212121211111112222112212221112122121212211111221111111111111111111111", "positions_angstrom": [[0.085, 1.847, 6.463], [1.198, 8.358, 9.536], [5.733, 1.923, 9.125], [4.078, 2.992, 12.854], [9.48, 2.924, 5.831], [9.494, 8.159, 6.402], [8.336, 3.964, 6.458], [8.991, 0.395, 13.203], [6.788, 7.422, 6.173], [4.479, 2.335, 11.45], [6.784, 1.306, 10.127], [2.238, 0.382, 11.356], [6.843, 3.628, 5.884], [3.638, 2.94, 15.492], [4.693, 7.608, 11.612], [6.165, 2.046, 11.531], [4.487, 8.154, 13.418], [6.521, 10.226, 10.352], [8.656, 5.58, 6.354], [8.308, 1.132, 14.432], [0.212, 9.227, 6.754], [10.44, 2.664, 11.579], [4.4, 2.756, 8.73], [1.22, 1.679, 11.351], [8.275, 7.118, 6.834], [8.921, 7.195, 9.903], [1.82, 9.55, 10.487], [4.267, 8.167, 5.391], [3.259, 9.254, 6.141], [3.869, 7.798, 8.51], [1.657, 8.867, 6.03], [5.261, 3.991, 6.145], [4.718, 7.25, 15.739], [8.646, 5.862, 10.748], [7.834, 9.995, 12.581], [4.216, 2.88, 5.52], [3.854, 6.345, 11.968], [1.3, 10.252, 14.0], [5.053, 8.634, 14.844], [3.986, 3.297, 10.209], [1.594, 2.156, 5.913], [10.28, 0.24, 6.266], [2.362, 7.375, 8.938], [4.508, 8.035, 10.052], [10.332, 10.03, 13.294], [8.092, 7.309, 8.455], [8.277, 1.63, 9.613], [3.742, 0.929, 11.036], [7.844, 4.353, 12.746], [3.715, 9.208, 7.712], [9.065, 5.177, 12.188], [8.468, 8.571, 10.591], [5.203, 6.975, 6.07], [9.583, 6.322, 13.198], [8.313, 3.641, 8.039], [1.249, 1.054, 14.875], [7.225, 9.198, 11.362], [0.012, 2.103, 8.064], [10.558, 7.288, 9.968], [4.516, 6.73, 7.51], [3.172, 1.799, 6.19], [5.078, 5.465, 5.445], [3.427, 1.845, 7.801], [10.406, 4.051, 12.443], [10.066, 3.376, 10.17], [3.462, 0.288, 5.634], [4.916, 3.97, 7.757], [2.387, 10.379, 12.846], [6.226, 8.082, 11.872], [9.313, 2.744, 8.932], [4.693, 3.303, 14.367], [0.502, 9.185, 8.372], [0.062, 10.263, 19.825], [4.051, 4.944, 21.621], [1.574, 3.188, 23.379], [4.383, 6.693, 23.433], [9.633, 3.186, 23.433], [1.574, 6.691, 23.38], [1.594, 5.064, 14.67], [9.295, 3.386, 18.227], [2.94, 10.19, 21.906], [6.823, 10.192, 23.377], [5.528, 8.439, 23.007], [0.277, 4.936, 23.008], [4.051, 1.441, 21.622], [1.523, 8.441, 21.42], [0.276, 8.437, 23.007], [0.3, 3.166, 19.584], [7.75, 4.818, 17.775], [0.279, 1.437, 23.009], [8.191, 10.189, 21.906], [10.198, 5.265, 18.55], [8.101, 6.357, 15.802], [9.303, 1.438, 21.621], [4.025, 3.25, 17.965], [6.773, 8.437, 21.42], [4.458, 9.924, 15.602], [1.574, 10.189, 23.379], [2.642, 8.102, 17.596], [6.825, 6.692, 23.38], [9.25, 1.691, 12.172], [5.4, 10.018, 18.987], [6.406, 5.018, 19.263], [5.462, 3.207, 19.444], [5.338, 6.844, 19.091], [1.477, 8.632, 19.376], [1.515, 4.851, 19.333], [2.94, 6.693, 21.906], [5.526, 1.44, 23.008], [4.382, 10.19, 23.433], [6.821, 3.189, 23.378], [0.903, 8.565, 16.445], [10.152, 5.406, 14.932], [9.634, 6.687, 23.431], [1.523, 4.94, 21.423], [5.162, 4.924, 17.475], [8.19, 3.187, 21.907], [8.19, 6.688, 21.906], [4.38, 3.193, 23.434], [9.939, 3.814, 16.135], [2.841, 3.265, 19.769], [2.341, 6.697, 19.78], [9.301, 4.936, 21.622], [7.98, 3.033, 19.69], [2.94, 3.192, 21.906], [6.773, 1.439, 21.422], [1.262, 10.1, 17.717], [5.525, 4.941, 23.009], [9.328, 10.21, 18.152], [6.77, 4.941, 21.423], [0.028, 6.781, 16.275], [1.523, 1.442, 21.421], [9.301, 8.439, 21.619], [8.911, 6.606, 17.789], [7.889, 10.172, 19.747], [7.728, 8.405, 17.629], [6.497, 1.353, 19.199], [5.172, 1.578, 17.488], [4.052, 8.442, 21.619], [9.633, 10.187, 23.432], [1.234, 1.348, 19.285], [-0.232, 8.087, 18.444], [6.573, 8.429, 19.304], [2.74, 10.248, 19.772], [7.443, 2.593, 13.178], [8.159, 8.288, 15.563], [10.164, 1.562, 17.867], [1.53, 2.896, 15.906], [3.47, 6.263, 14.059], [2.535, 4.736, 17.586], [6.028, 2.42, 14.524], [7.713, 1.056, 17.59], [6.627, 9.049, 14.849], [7.891, 6.657, 19.695], [3.601, 10.355, 17.592], [9.63, 9.48, 16.183], [3.848, 6.52, 17.686], [6.476, 0.717, 15.78], [5.103, 4.847, 14.481], [2.489, 1.841, 17.669], [1.748, 8.872, 14.702], [6.203, 5.674, 15.939]]}, "notes_on_the_results": {"known_limit": "Where our DFT code holds a lanthanide's 4f shell in the core, it uses pslibrary's PAW files with an added f projector. That projector was set by agreement with VASP, so a repeat in VASP isn't wholly independent. "}, "run_times": ["melt and quench of 2 cells with the learned potential PET-MAD, 64 runs (162 atoms): 2,444 to 7,464 s each on 4 vCPUs (AMD EPYC, Intel Xeon).", "r²SCAN relaxation in our DFT code, 128 runs (162 atoms): 111 to 1,557 s each on 16 vCPUs (AMD EPYC, Intel Xeon).", "HSE06 single point in our DFT code, 4 runs (162 atoms): 434 to 1,188 s each on 16 vCPUs (AMD EPYC, Intel Xeon)."]}